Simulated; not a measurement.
{"formula": "MgSnF4", "space_group": "P-1", "property": "dielectric response", "method": {"name": "r²SCAN perturbation theory, at 0 K", "program": "dft", "known_error": "In our tests against measurements, in r²SCAN, electronic permittivities of main-group and closed-shell compounds were typically 4% too high (65 crystals), and static ones from 20 to 40 were 16% off (20, mostly measured at room temperature)."}, "notes": ["The indices and the reflectance, at normal incidence, hold well below the gap and above the vibrations, and the polarisability is by Clausius and Mossotti's relation. A single permittivity is a mean over directions, and the single index and the reflectance follow from the mean electronic permittivity. The principal indices are listed lowest first, and the birefringence is their spread.", "Tensors have x along a and y in the plane of a and b, and a Born tensor is that of the atom at its site's listed position, with a row for each direction of the field. An element's sites are numbered in the structure's order.", "The listed frequencies are harmonic, at Γ and transverse, with each degenerate set given once. Stability away from Γ wasn't calculated.", "The values leave out spin–orbit coupling.", "The remaining notes are on the crystal's structure and ground state.", "The gap of a halide in r²SCAN is typically 25 to 35% too narrow, by our tests."], "caution": "The crystal's structure or ground state is in some doubt; see the notes after the results.", "structure": {"cell": {"a": 4.967, "b": 5.423, "c": 6.6, "alpha": 73.39, "beta": 71.06, "gamma": 89.87}, "sites": [["Mg", "1a", 0, 0, 0], ["Mg", "1e", 0.5, 0.5, 0], ["Sn", "2i", 0.231, 0.7337, 0.5722], ["F", "2i", 0.0183, 0.9669, 0.3066], ["F", "2i", 0.1864, 0.4475, 0.298], ["F", "2i", 0.2425, 0.3382, 0.8856], ["F", "2i", 0.3367, 0.8193, 0.8846]], "relaxed_in": "r²SCAN", "starting_structure": "a calculated one from the Alexandria database"}, "values": {"static_permittivity": 25.5, "electronic_permittivity": 2.91, "ionic_permittivity": 22.6, "refractive_index": 1.7, "principal_refractive_indices": [1.634, 1.709, 1.768], "birefringence": 0.134, "reflectance_below_the_gap": 0.068, "electronic_polarisability_Å3_per_formula_unit": 7.44, "static_permittivity_tensor": [[21.7, -11.4, 18.2], [-11.4, 24.6, -13.8], [18.2, -13.8, 30.3]], "electronic_permittivity_tensor": [[2.92, 0.03, 0.05], [0.03, 3.12, -0.04], [0.05, -0.04, 2.68]], "born_charges_e": [{"site": "Mg1", "mean": 2.22, "tensor": [[1.79, 0.12, -0.03], [0.13, 2.34, 0.18], [-0.26, 0.08, 2.53]]}, {"site": "Mg2", "mean": 2.15, "tensor": [[2.27, -0.19, -0.07], [-0.12, 1.69, -0.09], [0.23, -0.05, 2.5]]}, {"site": "Sn", "mean": 3.04, "tensor": [[3.35, -0.16, 0.29], [-0.06, 3.02, -0.06], [0.34, -0.02, 2.75]]}, {"site": "F1", "mean": -1.39, "tensor": [[-1.44, 0.63, -0.3], [0.74, -1.54, -0.15], [-0.33, -0.06, -1.19]]}, {"site": "F2", "mean": -1.36, "tensor": [[-1.9, -0.41, 0.38], [-0.66, -1.1, -0.02], [0.31, -0.07, -1.08]]}, {"site": "F3", "mean": -1.25, "tensor": [[-0.98, -0.03, -0.07], [-0.03, -1.29, 0.43], [-0.07, 0.31, -1.48]]}, {"site": "F4", "mean": -1.23, "tensor": [[-1.06, 0.01, -0.26], [0.01, -1.11, -0.24], [-0.24, -0.18, -1.5]]}], "infrared_active_frequencies_cm-1": [57, 97, 143, 150, 185, 213, 237, 257, 270, 297, 310, 345, 375, 392, 422, 426, 449, 496], "permittivity_that_each_adds": [15.3, 3.14, 1.01, 0.21, 0.09, 0.19, 0.15, 0.27, 0.69, 0.25, 0.17, 0.01, 0.36, 0.04, 0.28, 0.21, 0.15, 0.09], "other_optical_frequencies_cm-1": [66, 100, 125, 134, 153, 172, 220, 227, 277, 281, 297, 347, 361, 434, 475], "highest_polar_longitudinal_frequency_cm-1": 560}, "ground_state": {"method": "r²SCAN", "program": "dft", "energy_above_hull_meV_per_atom": 27, "magnetic_order": "none"}, "notes_on_the_results": {"notes": ["Of the 22.6 that the ions add to the mean permittivity, 15.3 comes from the vibration at 57 cm⁻¹ (kinetic energy 47% F, 43% Sn and 11% Mg) and 3.14 from that at 97 cm⁻¹ (51% F, 34% Sn and 15% Mg). The polar vibrations' mean frequency, weighted by what each adds and taken over inverse squares, is 66 cm⁻¹.", "The lowest optical vibration's kinetic energy is 47% F, 43% Sn and 11% Mg, and the highest one's 64% F and 36% Mg.", "The structure's symmetry forbids piezoelectricity.", "The remaining notes are on the crystal's structure and ground state.", "Learned potentials relaxed some other structures of this formula and put them higher, and DFT didn't calculate them, so one may still be lower."]}, "run_times": {"this_property": ["r²SCAN DFPT Γ-point phonons, permittivity and Born charges with their ground state (12 atoms, 60 k-points, further k-points of its own for the field's response): 19 s on 16 vCPUs (AMD EPYC)."]}}